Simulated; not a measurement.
{"series": "Loss of L from IrCp(CO)L as a neutral molecule, in the gas", "what_changes": "the ligand L", "about": "These values are gathered from the members' own records, and the series may have further members that aren't given here. A pair of members is compared in the methods that have both. The methods disagree on it if two put it in opposite orders, each by more than any stated margin, and it's otherwise too close to tell if one is within that margin. Signs are counted likewise. A percentage is null where the mean size is within the margin. Agreement between methods doesn't show that they're right.", "quantities": [{"quantity": "the reaction's enthalpy at 298 K, in kJ/mol", "methods_and_checks": ["Single points, in Gaussian bases, on PBE0-D3(BJ) structures, with shared vibrational and spin–orbit terms. CCSD(T) is in a triple-zeta basis, with MP2's correction to quadruple zeta. A member may never have been made. The check that follows covers only the members that are marked as within it. On 25 measured binding enthalpies of neutral ligands (mostly CO on transition metals, and amines and ethers on group 13), ωB97M-V is off by a mean of 13 kJ/mol (12%), and misses the marks that were set beforehand."], "members": [{"member": "IrCp(C2H4)(CO) (L = C2H4, ethylene)", "note": "In ωB97M-V the broken-symmetry singlet (a mixture of spins, with ⟨S²⟩ = 0.63 in ωB97M-V) of IrCp(CO) is only 8 kJ/mol higher, which is too little to be sure of its spin.", "ωB97M-V": 246.9, "PBE0-D3(BJ)": 257.9, "r²SCAN-D4": 248.8, "ωB97M(2)": 271.9, "CCSD(T)": 259.1}, {"member": "IrCp(vtms)(CO) (L = vtms, vinyltrimethylsilane)", "note": "In ωB97M-V the broken-symmetry singlet (a mixture of spins, with ⟨S²⟩ = 0.63 in ωB97M-V) of IrCp(CO) is only 8 kJ/mol higher, which is too little to be sure of its spin.", "ωB97M-V": 253.2, "PBE0-D3(BJ)": 262.2, "r²SCAN-D4": 250.7, "ωB97M(2)": 280.6, "CCSD(T)": 268.3}, {"member": "IrCp(C2Me2)(CO) (L = C2Me2, 2-butyne)", "note": "In ωB97M-V the broken-symmetry singlet (a mixture of spins, with ⟨S²⟩ = 0.63 in ωB97M-V) of IrCp(CO) is only 8 kJ/mol higher, which is too little to be sure of its spin.", "ωB97M-V": 230.8, "PBE0-D3(BJ)": 244.3, "r²SCAN-D4": 236.9, "ωB97M(2)": 255.5, "CCSD(T)": 245.9}, {"member": "IrCp(CO)2 (L = CO, carbonyl)", "note": "In ωB97M-V the broken-symmetry singlet (a mixture of spins, with ⟨S²⟩ = 0.63 in ωB97M-V) of IrCp(CO) is only 8 kJ/mol higher, which is too little to be sure of its spin.", "ωB97M-V": 271.4, "PBE0-D3(BJ)": 298.5, "r²SCAN-D4": 299.6, "ωB97M(2)": 296.4, "CCSD(T)": 283.9}, {"member": "IrCp(CO)(N2) (L = N2, dinitrogen)", "note": "In ωB97M-V the broken-symmetry singlet (a mixture of spins, with ⟨S²⟩ = 0.63 in ωB97M-V) of IrCp(CO) is only 8 kJ/mol higher, which is too little to be sure of its spin.", "ωB97M-V": 118.3, "PBE0-D3(BJ)": 141.3, "r²SCAN-D4": 143.7, "ωB97M(2)": 142.5, "CCSD(T)": 130.8}, {"member": "IrCp(CO)(CNMe) (L = CNMe, methyl isocyanide)", "note": "In ωB97M-V the broken-symmetry singlet (a mixture of spins, with ⟨S²⟩ = 0.63 in ωB97M-V) of IrCp(CO) is only 8 kJ/mol higher, which is too little to be sure of its spin.", "ωB97M-V": 270.7, "PBE0-D3(BJ)": 296.1, "r²SCAN-D4": 295.5, "ωB97M(2)": 300.9, "CCSD(T)": 289.9}, {"member": "IrCp(CO)(PF3) (L = PF3, trifluorophosphine)", "note": "In ωB97M-V the broken-symmetry singlet (a mixture of spins, with ⟨S²⟩ = 0.63 in ωB97M-V) of IrCp(CO) is only 8 kJ/mol higher, which is too little to be sure of its spin.", "ωB97M-V": 281.2, "PBE0-D3(BJ)": 291.6, "r²SCAN-D4": 287.7, "ωB97M(2)": 304.7, "CCSD(T)": 296.6}, {"member": "IrCp(CO)(PH3) (L = PH3, phosphine)", "note": "In ωB97M-V the broken-symmetry singlet (a mixture of spins, with ⟨S²⟩ = 0.63 in ωB97M-V) of IrCp(CO) is only 8 kJ/mol higher, which is too little to be sure of its spin.", "ωB97M-V": 237.1, "PBE0-D3(BJ)": 248.0, "r²SCAN-D4": 238.0, "ωB97M(2)": 262.2, "CCSD(T)": 251.0}, {"member": "IrCp(CO)(PMe3) (L = PMe3, trimethylphosphine)", "note": "In ωB97M-V the broken-symmetry singlet (a mixture of spins, with ⟨S²⟩ = 0.63 in ωB97M-V) of IrCp(CO) is only 8 kJ/mol higher, which is too little to be sure of its spin.", "ωB97M-V": 296.0, "PBE0-D3(BJ)": 304.6, "r²SCAN-D4": 296.0, "ωB97M(2)": 323.1, "CCSD(T)": 311.6}, {"member": "IrCp(CO)(PEt3) (L = PEt3, triethylphosphine)", "note": "In ωB97M-V the broken-symmetry singlet (a mixture of spins, with ⟨S²⟩ = 0.63 in ωB97M-V) of IrCp(CO) is only 8 kJ/mol higher, which is too little to be sure of its spin.", "ωB97M-V": 308.3, "PBE0-D3(BJ)": 316.9, "r²SCAN-D4": 306.3, "ωB97M(2)": 335.4, "CCSD(T)": 322.8}, {"member": "IrCp(CO)(NH3) (L = NH3, ammine)", "note": "In ωB97M-V the broken-symmetry singlet (a mixture of spins, with ⟨S²⟩ = 0.63 in ωB97M-V) of IrCp(CO) is only 8 kJ/mol higher, which is too little to be sure of its spin.", "ωB97M-V": 145.9, "PBE0-D3(BJ)": 146.4, "r²SCAN-D4": 136.1, "ωB97M(2)": 164.5, "CCSD(T)": 155.6}, {"member": "IrCp(CO)(NMe3) (L = NMe3, trimethylamine)", "note": "In ωB97M-V the broken-symmetry singlet (a mixture of spins, with ⟨S²⟩ = 0.63 in ωB97M-V) of IrCp(CO) is only 8 kJ/mol higher, which is too little to be sure of its spin.", "ωB97M-V": 163.2, "PBE0-D3(BJ)": 154.8, "r²SCAN-D4": 148.8, "ωB97M(2)": 188.6, "CCSD(T)": 180.9}, {"member": "IrCp(CO)(py) (L = py, pyridine)", "note": "In ωB97M-V the broken-symmetry singlet (a mixture of spins, with ⟨S²⟩ = 0.63 in ωB97M-V) of IrCp(CO) is only 8 kJ/mol higher, which is too little to be sure of its spin.", "ωB97M-V": 167.3, "PBE0-D3(BJ)": 175.4, "r²SCAN-D4": 175.1, "ωB97M(2)": 196.0, "CCSD(T)": 187.4}, {"member": "IrCp(CO)(NCMe) (L = NCMe, acetonitrile)", "note": "In ωB97M-V the broken-symmetry singlet (a mixture of spins, with ⟨S²⟩ = 0.63 in ωB97M-V) of IrCp(CO) is only 8 kJ/mol higher, which is too little to be sure of its spin.", "ωB97M-V": 146.7, "PBE0-D3(BJ)": 163.0, "r²SCAN-D4": 158.8, "ωB97M(2)": 172.1, "CCSD(T)": 161.1}, {"member": "IrCp(CO)(OH2) (L = OH2, aqua)", "note": "In ωB97M-V the broken-symmetry singlet (a mixture of spins, with ⟨S²⟩ = 0.63 in ωB97M-V) of IrCp(CO) is only 8 kJ/mol higher, which is too little to be sure of its spin.", "ωB97M-V": 79.9, "PBE0-D3(BJ)": 75.4, "r²SCAN-D4": 71.6, "ωB97M(2)": 94.8, "CCSD(T)": 85.8}, {"member": "IrCp(CO)(thf) (L = thf, tetrahydrofuran)", "note": "In ωB97M-V the broken-symmetry singlet (a mixture of spins, with ⟨S²⟩ = 0.63 in ωB97M-V) of IrCp(CO) is only 8 kJ/mol higher, which is too little to be sure of its spin.", "ωB97M-V": 105.3, "PBE0-D3(BJ)": 97.1, "r²SCAN-D4": 94.2, "ωB97M(2)": 126.0, "CCSD(T)": 117.6}, {"member": "IrCp(CO)(SMe2) (L = SMe2, dimethyl sulfide)", "note": "In ωB97M-V the broken-symmetry singlet (a mixture of spins, with ⟨S²⟩ = 0.63 in ωB97M-V) of IrCp(CO) is only 8 kJ/mol higher, which is too little to be sure of its spin.", "ωB97M-V": 202.6, "PBE0-D3(BJ)": 211.1, "r²SCAN-D4": 205.2, "ωB97M(2)": 229.4, "CCSD(T)": 217.9}], "agreement": {"margin": 4.0, "all methods": {"on_each_member's_sign": {"agree": 17, "disagree": 0}, "on_each_pair's_order": {"agree": 126, "disagree": 5, "too_close_to_tell": 5}}, "PBE0-D3(BJ) against ωB97M-V": {"on_each_member's_sign": {"agree": 17, "disagree": 0}, "on_each_pair's_order": {"agree": 130, "disagree": 3, "too_close_to_tell": 3}, "mean_difference": 9.4, "mean_absolute_difference_as_percent_of_the_mean_size": 5.7, "mean_absolute_difference_in_changes_between_members_as_percent_of_their_mean_size": 13.9}, "r²SCAN-D4 against ωB97M-V": {"on_each_member's_sign": {"agree": 17, "disagree": 0}, "on_each_pair's_order": {"agree": 126, "disagree": 4, "too_close_to_tell": 6}, "mean_difference": 4.01, "mean_absolute_difference_as_percent_of_the_mean_size": 4.7, "mean_absolute_difference_in_changes_between_members_as_percent_of_their_mean_size": 17.2}, "ωB97M(2) against ωB97M-V": {"on_each_member's_sign": {"agree": 17, "disagree": 0}, "on_each_pair's_order": {"agree": 133, "disagree": 0, "too_close_to_tell": 3}, "mean_difference": 24.7, "mean_absolute_difference_as_percent_of_the_mean_size": 11.9, "mean_absolute_difference_in_changes_between_members_as_percent_of_their_mean_size": 4.7}, "CCSD(T) against ωB97M-V": {"on_each_member's_sign": {"agree": 17, "disagree": 0}, "on_each_pair's_order": {"agree": 134, "disagree": 0, "too_close_to_tell": 2}, "mean_difference": 14.2, "mean_absolute_difference_as_percent_of_the_mean_size": 6.8, "mean_absolute_difference_in_changes_between_members_as_percent_of_their_mean_size": 4.4}}}, {"quantity": "the length of the bond that breaks, in Å", "methods_and_checks": ["Relaxed in PBE0-D3(BJ), in the DFT code. On 33 measured gas-phase bond lengths, PBE0-D3(BJ) is off by a mean of 0.009 Å (0.5%), and passes the marks that were set beforehand."], "members": [{"member": "IrCp(CO)2 (L = CO, carbonyl)", "PBE0-D3(BJ)": 1.841}, {"member": "IrCp(CO)(N2) (L = N2, dinitrogen)", "PBE0-D3(BJ)": 1.907}, {"member": "IrCp(CO)(CNMe) (L = CNMe, methyl isocyanide)", "PBE0-D3(BJ)": 1.863}, {"member": "IrCp(CO)(PF3) (L = PF3, trifluorophosphine)", "PBE0-D3(BJ)": 2.129}, {"member": "IrCp(CO)(PH3) (L = PH3, phosphine)", "PBE0-D3(BJ)": 2.2}, {"member": "IrCp(CO)(PMe3) (L = PMe3, trimethylphosphine)", "PBE0-D3(BJ)": 2.219}, {"member": "IrCp(CO)(PEt3) (L = PEt3, triethylphosphine)", "PBE0-D3(BJ)": 2.226}, {"member": "IrCp(CO)(NH3) (L = NH3, ammine)", "PBE0-D3(BJ)": 2.123}, {"member": "IrCp(CO)(NMe3) (L = NMe3, trimethylamine)", "PBE0-D3(BJ)": 2.157}, {"member": "IrCp(CO)(py) (L = py, pyridine)", "PBE0-D3(BJ)": 2.044}, {"member": "IrCp(CO)(NCMe) (L = NCMe, acetonitrile)", "PBE0-D3(BJ)": 1.947}, {"member": "IrCp(CO)(OH2) (L = OH2, aqua)", "PBE0-D3(BJ)": 2.183}, {"member": "IrCp(CO)(thf) (L = thf, tetrahydrofuran)", "PBE0-D3(BJ)": 2.136}, {"member": "IrCp(CO)(SMe2) (L = SMe2, dimethyl sulfide)", "PBE0-D3(BJ)": 2.249}]}]}